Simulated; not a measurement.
{"formula": "Ti3SiN4", "space_group": "Pm-3m", "property": "barrier to an atom's migration", "of": {"atom": "N", "mechanism": "vacancy", "path": "the easiest"}, "method": {"name": "a search for hops in the learned potential PET-OMat, which gave no path to be calculated in r²SCAN", "program": "UPET 0.3.1 and ASE 3.30", "known_error": "Nonmetals' vacancies in metals weren't tested against measurements, but plain r²SCAN missed 15 measured barriers of other vacancies by 0.12 eV on average; none of those tests was on a magnet."}, "notes": ["Within one search, any second potential only recalculates the energies, with no atom moved, and its figures aren't given here."], "caution": "Some of these results are doubtful; see the notes after them.", "values": {"barrier_eV": null}, "structure": {"cell": {"a": 4.228}, "sites": [["Ti", "3c", 0, 0.5, 0.5], ["Si", "1a", 0, 0, 0], ["N", "1b", 0.5, 0.5, 0.5], ["N", "3d", 0.5, 0, 0]], "relaxed_in": "r²SCAN", "starting_structure": "an ordered model of a disordered alloy, made by putting other elements into a structure from the Materials Project or the Crystallography Open Database and relaxing it with the learned potential PET-OMat"}, "ground_state": {"method": "r²SCAN", "program": "dft", "energy_above_hull_meV_per_atom": 467, "magnetic_order": "antiferromagnetic", "kind_of_order_is_decided_in_this_method": false}, "notes_on_the_results": {"notes": ["No barrier is given, since the perfect crystal is unstable in the learned potential PET-OMat: relaxed from small random shifts, its atoms end up to 0.6 Å from their sites, and its energy falls by 104 meV per atom, which is too far for the search to follow hops between those sites. That rests on structures that the potential relaxed and DFT didn't.", "The remaining notes are on the crystal's structure and ground state.", "The magnetic order is undecided, since the lowest states are too close to rank with confidence. Only some starts reach its moments, and DFT often gives such a metal moments that the real one lacks, so this one's may not be real."]}, "run_times": {"this_property": ["The learned potential PET-OMat, relaxations and nudged elastic bands for a vacancy's hops, unfinished (63 atoms): 23 s on 16 vCPUs (AMD EPYC)."]}}